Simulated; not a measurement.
{"formula": "Li3Y3NpTe8", "space_group": "R-3m", "property": "magnetic ground state among collinear orders", "method": {"name": "r²SCAN+rVV10", "program": "dft", "known_error": "On compounds of Ce, Yb and the actinides in our tests, it told rightly whether a magnet has a net moment or is an antiferromagnet in 29 of 41, and gave moments to 30 of 43 that have no magnetic order."}, "notes": ["The moments are spins alone, and a site's is that within a sphere whose radius is about 0.4 of its atom's shortest bond.", "A label such as Te2 counts that element's sites, in the structure's order.", "The values with spin–orbit coupling rest on a further run, with no atom moved and the spins started along c. All the others leave it out. A small change in an actinide's spin doesn't show that the coupling matters little.", "A partly filled 5f shell has several states in r²SCAN, and a calculation can end in one that is up to 0.1 eV per atom above the lowest, with another gap and another ranking of the magnetic orders.", "The moments on neptunium are the spins alone, without the orbital moment, which opposes the spin and is usually as large or larger. The real moments on neptunium, and their order, may be quite different, or they may vanish.", "With moments on an open 5f shell, the gap in r²SCAN+rVV10 was typically one to two thirds of HSE06's in our tests, both without spin–orbit coupling, which may narrow them.", "With spin–orbit coupling a gap in r²SCAN+rVV10 is usually too narrow, so it needn't be nearer the real one than the gap without."], "caution": "Some of these results are doubtful; see the notes after them.", "structure": {"cell": {"a": 8.667, "c": 20.987}, "sites": [["Li", "9d", 0.5, 0, 0.5], ["Y", "9e", 0.5, 0, 0], ["Np", "3a", 0, 0, 0], ["Te", "6c", 0, 0, 0.2481], ["Te", "18h", 0.1662, 0.8338, 0.0846]], "relaxed_in": "r²SCAN+rVV10", "starting_structure": "a calculated one from the Alexandria database"}, "values": {"magnetic_order": "antiferromagnetic", "kind_of_order_is_decided_in_this_method": false, "net_moment_μB_per_formula_unit": 0.0, "site_moments_μB": {"Np": [3.31, -3.31], "Te2": [0.04, -0.04]}, "with_spin_orbit": {"sizes_of_spin_moments_μB": {"Np": 3.12}}, "without_it_on_the_same_k_points": {"sizes_of_spin_moments_μB": {"Np": 3.31}}, "list_of_orders": [{"order": "the ground state's order (spins opposed in 2/3 of the Np–Np pairs at 8.63 Å)", "energy_meV_per_magnetic_atom": -171}, {"order": "spins opposed in 1/3 of the Np–Np pairs at 8.63 Å", "energy_meV_per_magnetic_atom": -169}, {"order": "spins opposed in all of the Np–Np pairs at 8.63 Å", "energy_meV_per_magnetic_atom": -2.3}, {"order": "parallel spins", "energy_meV_per_magnetic_atom": 0}]}, "ground_state": {"method": "r²SCAN+rVV10", "program": "dft", "energy_above_hull_meV_per_atom": 39}, "notes_on_the_results": {"notes": ["By their coarse meshes of k-points, the list's energies can be several meV off.", "The magnetic order is undecided, since the states that were compared may fill their orbitals differently. The values are for the one that ends lowest. Spins are opposed in 2/3 of the Np–Np pairs at 8.60 Å and in 2/3 at 8.67 Å. The spins form alternating (012) layers, 6.1 Å apart. With its spins parallel, the net moment is 3.00 μB per formula unit, which counts the spin outside the spheres too.", "This is the lowest state found from six collinear starts. The list's distances and energies, per Np, are from rougher runs with fewer k-points, on the structure relaxed from parallel spins. With the two compared states relaxed and with the full k-points, this state lies 182 meV per Np below parallel spins. In the list, the states at −2.3 and 0 are metals.", "The starting structure's symmetry leaves electrons in a partly filled degenerate level, which this order's lower symmetry splits. Parallel spins weren't found with it split alike, so the difference between the two isn't a coupling of spins alone.", "Spin–orbit coupling, which the search of orders leaves out, splits an f shell's levels by itself, so the real crystal may gain nothing by distorting.", "The ground state's band edges weren't searched for again with spin–orbit coupling, so its gap with that may be too wide."]}}